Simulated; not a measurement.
{"formula": "Mn(H2SO4)2(HSO4)2", "space_group": "P2_1/c", "property": "relaxed structure and formation energy", "method": {"name": "r²SCAN+U+rVV10 (U = 1.7 eV on Mn)", "program": "dft", "known_error": "On molecular and organic crystals with hydrogen in our tests, none with a Hubbard U, it put 14 formation energies 0.1 eV per atom below their measured enthalpies, and made volumes 5% too small, on average. Its competing phases and elements may have used any of our builds. Put on one zero, their energies agreed within 0.13 meV per atom in nine of ten, but about one magnetic run in fifty ended in another state."}, "notes": ["The hull is built from a list of measured and predicted phases of these elements, in the same method. Most of those were relaxed by a learned potential and then loosely by DFT, which in a few left the potential's cell as it was.", "The energies of the metals with a U, and of O₂, F₂ and Cl₂, each have a shift that is fitted to measured formation enthalpies.", "The formation energy leaves out zero-point energy, which matters with so much hydrogen.", "A label such as H1 counts that element's sites, in the structure's order.", "The formation energy is relative to Mn's fitted energy, H₂ molecules, orthorhombic S₈ and O₂'s fitted energy.", "Our list of phases has no other structure of this formula, so none was compared.", "In our tests on oxides of divalent Mn or Ni, the gap in r²SCAN with a U was mostly too narrow, by up to 1.8 eV.", "r²SCAN+U+rVV10 can choose the wrong magnetic order, or give one to a crystal that really has none."], "caution": "Some of these results are doubtful; see the notes after them.", "values": {"formation_energy_eV_per_atom": -1.399, "energy_above_hull_meV_per_atom": 0, "band_gap_eV": 5.24, "gap_is_direct": false, "least_direct_gap_eV": 5.5, "density_g_per_cm3": 2.53, "volume_Å3_per_atom": 10.81, "magnetic_order": "ferromagnetic", "kind_of_order_is_decided_in_this_method": false, "net_moment_μB_per_formula_unit": 5.0, "dimensions_of_bonding": 1, "is_polar": false, "nearest_neighbours_Å": {"H–O": 1.0, "S–O": 1.44, "Mn–O": 2.12}, "neighbours": {"Mn": "6 O (2 at 2.12 and 4 at 2.18 Å) [MnO₆ octahedron, angles 86 to 94°]", "H1, H2 and H3": "1 O at 1.00 to 1.02 Å, facing 1 O at 1.53 to 1.64 Å (O–H···O 174 to 175°)", "S1 and S2": "4 O at 1.44 to 1.55 Å", "O1, O5 and O6": "1 S at 1.44 to 1.46 Å and 1 Mn at 2.12 to 2.18 Å (S–O–Mn 135 to 155°)", "O2, O4 and O7": "1 H at 1.00 to 1.02 Å and 1 S at 1.53 to 1.55 Å", "O3 and O8": "1 S at 1.44 to 1.47 Å"}, "lowest_mixture_of_other_formulas": [{"formula": "H2SO4", "space_group": "P2_1/c", "share_of_atoms": 0.518, "formation_energy_eV_per_atom": -1.263, "structure_is_from": "the Materials Project"}, {"formula": "Mn(HSO4)2", "space_group": "P2_1/c", "share_of_atoms": 0.481, "formation_energy_eV_per_atom": -1.532, "structure_is_from": "the Materials Project"}], "energy_above_that_mixture_meV_per_atom": -6}, "structure": {"cell": {"a": 5.104, "b": 15.274, "c": 7.752, "beta": 104.93}, "sites": [["Mn", "2a", 0, 0, 0], ["H", "4e", 0.1539, 0.2267, 0.7915], ["H", "4e", 0.2745, 0.5254, 0.0875], ["H", "4e", 0.4566, 0.7404, 0.8662], ["S", "4e", 0.1407, 0.6698, 0.2498], ["S", "4e", 0.4173, 0.0858, 0.7497], ["O", "4e", 0.0258, 0.1137, 0.1726], ["O", "4e", 0.0328, 0.2429, 0.3584], ["O", "4e", 0.2855, 0.6302, 0.1335], ["O", "4e", 0.2678, 0.0397, 0.5734], ["O", "4e", 0.3005, 0.0576, 0.8925], ["O", "4e", 0.2947, 0.5661, 0.7144], ["O", "4e", 0.3378, 0.7151, 0.4079], ["O", "4e", 0.36, 0.179, 0.7071]], "relaxed_in": "r²SCAN+U+rVV10 (U = 1.7 eV on Mn)", "before_relaxation": {"source": "a calculated one from the Materials Project", "space_group": "P2_1/c", "cell": {"a": 5.277, "b": 15.474, "c": 8.383, "beta": 103.94}, "sites": [["Mn", "2a", 0, 0, 0], ["H", "4e", 0.1755, 0.2324, 0.798], ["H", "4e", 0.2829, 0.5232, 0.1115], ["H", "4e", 0.4309, 0.7373, 0.8401], ["S", "4e", 0.1263, 0.6681, 0.2507], ["S", "4e", 0.4211, 0.0861, 0.7662], ["O", "4e", 0.0203, 0.1134, 0.1633], ["O", "4e", 0.0581, 0.234, 0.3579], ["O", "4e", 0.2682, 0.6268, 0.144], ["O", "4e", 0.2871, 0.0419, 0.5991], ["O", "4e", 0.288, 0.0595, 0.8921], ["O", "4e", 0.3015, 0.5637, 0.6928], ["O", "4e", 0.3132, 0.7212, 0.3863], ["O", "4e", 0.3791, 0.1795, 0.7273]]}}, "notes_on_the_results": {"notes": ["DFT reaches this structure both by itself and after a learned potential has taken the relaxation's first steps. No distortion of lower symmetry was looked for, except any that an order of spins or orbitals brings, so the crystal may be unstable against one.", "Another state ties with parallel spins, which are shown by convention.", "The lowest orders that were compared lie within 1 meV per magnetic atom of each other, so in this method the crystal would order only below about 10 K, if at all, unless other pairs of spins couple more strongly.", "Through its 6 O, Mn shares corners with 6 S. Through its 4 O, S1 shares a corner with 1 Mn. Through its 4 O, S2 shares corners with 2 Mn.", "The strongest bonds, judged by their lengths, form chains, and the shortest contact between those is H–O at 1.53 Å. Between atoms other than H it is O–O at 2.55 Å.", "The relaxed crystal is itself among the listed phases, one from the Materials Project, and the Materials Project or the COD lists a sample in its space group.", "The magnetic order is undecided, since the lowest states are too close to rank with confidence.", "The gap depends on the order: in r²SCAN+U+rVV10 and on the same k-points, another state, with opposed spins and no net moment, has a gap that is 0.24 eV wider.", "Occupations of the d shells' natural orbitals, out of 1 for each spin, with U = 1.7 eV on Mn: Mn, majority 1.00 × 3, 0.99 × 2 and minority 0.07 × 2, 0.02 × 3.", "The band gap is indirect, from the zone-boundary point k = (0.5, 0.5, −0.5) to Γ. Both edges of the gap belong to the majority spin. The least direct gap within one spin lies at Γ. Here k is in the reciprocal axes of the conventional cell."]}, "run_times": {"relaxation_and_ground_state": ["The learned potential PET-OMat, first guess at the structure, which DFT may not use (54 atoms): 20 s on 4 vCPUs (AMD EPYC).", "r²SCAN+U+rVV10 single point, 18 runs (spin-polarised): from 14 s (54 atoms, 20 k-points, light settings) to 65 s (108 atoms, 24 k-points, light settings) on 16 vCPUs (AMD EPYC), summing to 9.7 min.", "r²SCAN+U+rVV10 relaxation, 8 runs (spin-polarised): from 20 s (54 atoms, 12 k-points, 2 steps) to 2.8 min (108 atoms, 8 k-points, 13 steps) on 16 vCPUs (AMD EPYC), summing to 9.3 min.", "r²SCAN+U+rVV10 single point with band energies, 2 runs (54 atoms, 72 k-points, spin-polarised): 54 s (bands at 19 k-points) and 1.9 min (bands at 56 k-points) on 16 vCPUs (AMD EPYC).", "Together these used 5.9 vCPU-hours."]}}